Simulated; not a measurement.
{"formula": "PuH2", "space_group": "Fm-3m", "property": "band gap", "method": {"name": "HSE06, without phonons or spin–orbit coupling", "program": "dft", "known_error": "In our tests HSE06 closed several narrow gaps, of up to 0.3 eV, and an optical one of 0.75 eV. A zero can also be false where the real crystal has a lower symmetry."}, "notes": ["The run keeps the crystal's symmetry, so it could miss a gap that needs orbitals or charges to order.", "The remaining notes are on the crystal's structure and ground state.", "A partly filled 5f shell has several states in r²SCAN, and a calculation can end in one that is up to 0.1 eV per atom above the lowest, with another gap and another ranking of the magnetic orders.", "DFT can miss strong correlation in the 5f bands of plutonium, so the real states at the Fermi level may be quite different.", "The ground state's two gaps alone don't show whether spin–orbit coupling has inverted the bands.", "r²SCAN can give a metal moments that are too large, or that the real one lacks, and can choose the wrong order."], "caution": "The crystal's structure or ground state is in some doubt; see the notes after the results.", "structure": {"cell": {"a": 5.334}, "sites": [["Pu", "4a", 0, 0, 0], ["H", "8c", 0.25, 0.25, 0.25]], "relaxed_in": "r²SCAN", "starting_structure": "a measured one from the Crystallography Open Database"}, "values": {"band_gap_eV": 0.0}, "ground_state": {"method": "r²SCAN", "program": "dft", "energy_above_hull_meV_per_atom": 0, "band_gap_eV": 0.0, "band_gap_with_spin_orbit_eV": 0.08, "magnetic_order": "antiferromagnetic"}, "notes_on_the_results": {"notes": ["The valence and conduction bands overlap, by at least 0.47 eV.", "The remaining notes are on the crystal's structure and ground state.", "The ground state's moments on plutonium are the spins alone, without the orbital moments that spin–orbit coupling brings. The real moments on plutonium, and their order, may be quite different, or they may vanish.", "In its magnetic order, a distortion strains the crystal by up to 1.8% and shifts atoms by up to 0.05 Å, which is averaged out in the structure that is given.", "The ground state's bands, in r²SCAN, touch or overlap only slightly, and that functional can close a real gap."]}, "run_times": {"this_property": ["HSE06 single point with band energies, 2 runs (6 atoms, 196 k-points, bands at 5 k-points, spin-polarised): 62 s each on 16 vCPUs (AMD EPYC).", "PBEsol+U single point, 3 runs (6 atoms, 32 k-points, spin-polarised): 2 to 3 s each on 4 vCPUs (AMD EPYC), summing to 8 s.", "PBEsol+U search for the lowest filling of the orbitals (6 atoms, 32 k-points, spin-polarised, light settings): 3 s on 4 vCPUs (AMD EPYC).", "Together these used 34 vCPU-minutes."]}}